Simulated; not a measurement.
{"formula": "SrCo(AsO4)(OH)", "space_group": "P2_12_12_1", "property": "Bader charges", "method": {"name": "r²SCAN+U (U = 2.3 eV on Co), with Bader's analysis of the density", "program": "our DFT code", "known_error": "In our tests on over 100 crystals, our DFT code's and VASP's mean charges of an element differed by 0.01 e in the median, and by about 0.3 e at most, in perchlorates, where our DFT code's match a calculation with all the electrons."}, "notes": ["A Bader charge is not an oxidation state: in a salt it's usually smaller, and in an alloy it also counts how the atoms share the space.", "Our own script averages the atoms' charges, and gives any maximum of the density on a bond between two like atoms of a non-metal or metalloid to those atoms.", "The remaining notes are on the crystal's structure and ground state.", "In our tests on oxides, the gap in r²SCAN with a U missed measured ones by 0.5 eV on average, and was about as often too wide as too narrow.", "r²SCAN+U can choose the wrong magnetic order, or give one to a crystal that really has none."], "values": {"mean_charges_e": {"Sr": 1.67, "Co": 1.43, "H": 0.62, "As": 2.79, "O": -1.3}, "mean_basin_volumes_Å3": {"Sr": 16.3, "Co": 9.3, "H": 1.7, "As": 7.7, "O": 14.3}}, "structure": {"cell": {"a": 6.054, "b": 7.617, "c": 9.223}, "sites": [["Sr", "4a", 0.0264, 0.1358, 0.1675], ["Co", "4a", 0.2434, 0.2582, 0.5062], ["H", "4a", 0.0102, 0.9946, 0.4889], ["As", "4a", 0.0131, 0.6168, 0.6867], ["O", "4a", 0.0033, 0.104, 0.4344], ["O", "4a", 0.0088, 0.9408, 0.9284], ["O", "4a", 0.0673, 0.7876, 0.5751], ["O", "4a", 0.2293, 0.1414, 0.7224], ["O", "4a", 0.2377, 0.6053, 0.797]], "relaxed_in": "r²SCAN+U (U = 2.3 eV on Co)", "starting_structure": "a calculated one from the Materials Project"}, "ground_state": {"method": "r²SCAN+U", "program": "our DFT code", "energy_above_hull_meV_per_atom": 0, "magnetic_order": "antiferromagnetic"}, "run_times": {"this_property": ["Our DFT code, r²SCAN+U single point with Bader charges (36 atoms, 96 k-points, spin-polarised): 2.6 min on 16 vCPUs (AMD EPYC)."]}}